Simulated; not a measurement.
{"formula": "CaGaO(BO3)", "space_group": "Ccc2", "property": "point defect", "of": {"defect": "Ca on Ga's site"}, "method": {"name": "r²SCAN supercell at one k-point, searched from several starting structures in PBEsol, corrected for its size, and set against HSE06's band edges", "program": "VASP 6.6.1, with our DFT code for the band edges and the permittivity, and pydefect 0.10.1 for the correction"}, "notes": ["Charges from +3 to −1 were calculated, in a supercell of 84 atoms whose images lie 10.2 Å apart. There, at one mean-value k-point, away from Γ, VASP relaxed 20 defect structures with PBEsol, and then, with r²SCAN, the best at each charge that the defect held. A relaxation stops, often at its first step in the second functional, once it is predicted to gain under 4 meV more in the first or 8 meV in the second, and that gain is counted. One that runs out of steps may have up to 50 meV left. The size correction (after Kumagai and Oba) uses a static permittivity of 5.7 to 8.0 by axis.", "Each charge's spin was chosen at a k-point that splits degenerate levels, and in PBEsol unless another came close there, so a higher one may be the true one. Only the nearest neighbours are listed, so longer bonds may be left out.", "The remaining notes are on the crystal's structure and ground state.", "The gap in r²SCAN is typically 20 to 30% too narrow, by our tests."], "caution": "Some of these results are doubtful; see the notes after them.", "values": {"stable_charges": null, "transition_levels": null, "formation_energy_with_fermi_level_at_valence_band_top_eV": null, "formation_energy_with_fermi_level_in_mid_gap_eV": null}, "structure": {"cell": {"a": 8.302, "b": 15.485, "c": 5.846}, "sites": [["Ca", "8d", 0.1421, 0.0909, 0], ["Ga", "8d", 0.0178, 0.2941, 0.2731], ["B", "8d", 0.24, 0.3917, 0.5401], ["O", "8d", 0.0368, 0.2288, 0.0182], ["O", "8d", 0.129, 0.0569, 0.5735], ["O", "8d", 0.1528, 0.3701, 0.7333], ["O", "8d", 0.1971, 0.3641, 0.3229]], "relaxed_in": "r²SCAN", "starting_structure": "a measured one from the Crystallography Open Database"}, "ground_state": {"method": "r²SCAN", "program": "our DFT code", "energy_above_hull_meV_per_atom": 10, "magnetic_order": "none"}, "notes_on_the_results": {"notes": ["The band edges are HSE06's, by our DFT code, 5.9 eV apart. Aligned by the mean electrostatic potential, HSE06's valence-band top lies 0.81 eV below r²SCAN's, and its conduction-band bottom 0.38 eV above r²SCAN's, whose gap is 4.66 eV with the supercell's settings. Unless it is said below, a deep level stays put while those edges move, so its depth changes by that edge's shift.", "The defect's levels aren't settled, since at a charge of +3 a run didn't finish or didn't settle.", "The study goes on without counting those runs of the defect, so none of the numbers below is settled. As the Fermi level rises through the gap, the defect's charge goes from +2 to +1, then 0, then −1. (+2/+1) lies 0.13 eV above the valence-band top and 5.73 eV below the conduction-band bottom. (+1/0) isn't settled: it comes out 0.33 eV above the valence-band top and 5.53 eV below the conduction-band bottom, but would move towards the trapped hole's level by as much as that one is too deep. The crossing (+1/−1) doesn't depend on that, and lies 1.30 eV above the valence-band top. (0/−1) lies 2.27 eV above the valence-band top and 3.58 eV below the conduction-band bottom: its hole traps itself on a single O (one with 2 Ca and 1 Ga neighbours). That comes from the closed shell's own orbital, counted from the band edge, which avoids the self-interaction that spreads such a carrier. This level moves with that edge, so HSE06's shift is no part of its depth. A missing state could only deepen the acceptor level.", "At a charge of −1, it has 4 O at 2.14 to 2.23 Å, where Ga had 4 O at 1.81 to 1.86 Å, and lies 0.4 Å off the site. At a charge of +1, with two unpaired electrons and 81% of the atoms' spin on three O, it has 6 O at 2.18 to 2.63 Å, where Ga had 4 O at 1.81 to 1.86 Å, and lies 0.7 Å off the site, and one O atom has moved 0.8 Å away from the defect's site. At a charge of +2, with one unpaired electron and 92% of the atoms' spin on two O, it has 6 O at 2.16 to 2.57 Å, where Ga had 4 O at 1.81 to 1.86 Å, and lies 1.2 Å off the site, and 2 O atoms have moved 1.2 to 1.6 Å off their sites, and two O have formed a bond of 1.35 Å. At a charge of 0 the defect has the trapped hole. 86% of its orbital is on one O. The O's bond to Ga, of 1.77 Å, lengthens by 0.09 Å, and its 2 bonds to Ca, of 2.15 Å, lengthen by between 0.12 and 0.16 Å.", "Formation energy, not settled: 2.32 eV with the Fermi level in mid-gap (2.51 eV at the valence-band top and −0.61 eV at the conduction-band bottom), under the conditions of growth that favour the defect most, with chemical potentials, counted from the elements at 0 K, of −5.91 eV for Ca and −3.57 eV for Ga, in equilibrium with O₂ gas at 1000 K and 1 bar, solid Ga₂O₃ from the Materials Project, solid Ca₂B₂O₅ from the Materials Project and solid Ca₃(BO₃)₂ from the Materials Project. Under the conditions that favour it least, it costs 1.17 eV more. Where the energy is below zero, the defect would form until it had moved the Fermi level. These energies put the crystal 10 meV per atom above its competing phases of other formulas, which is within the functional's error, so it is taken as level with them, which narrows the chemical potentials' range or fixes them.", "At a charge of 0 the defect can capture an electron from the conduction-band bottom, which frees 3.58 eV. Its luminescence isn't settled, since its levels aren't, so these numbers are only for information. The atoms then move, by 2.8 amu^½ Å in mass-weighted distance, and give 1.20 eV to phonons, so the emission peaks at 2.38 eV. Of that relaxation, 0.39 eV is the correction for the cell's size, mostly for the ions' polarisation beyond it. The motion and its forces are only those within the cell. By the forces that set off that motion, the phonons' mean energy is 60 meV, and so the Huang–Rhys factor is 20. That makes the band 0.63 eV wide at half its height in the cold, and 0.70 eV at 300 K. The two states' parabolas cross 1.2 eV up, which is the classical barrier to capture without light. Any error in HSE06's gap passes into these energies.", "At a charge of +3 at least one starting structure didn't settle, or rearranged the whole cell, and is left out. That near the valence-band top, and at so high a charge, (+2/+1) may not lie in the gap at all, given the error of the correction for the cell's size."], "on_the_method": {"known_error": "This sort of defect wasn't checked systematically, but donors' levels deeper than 0.1 eV were 0.4 eV from measured ones on average, and anion vacancies' 0.6 eV; formation energies were 0.5 eV off for Schottky and Frenkel pairs, nearly all in halides, and a like calculation of neutral oxygen vacancies was 0.8 eV off."}}, "run_times": {"this_property": ["Our DFT code, r²SCAN single point (28 atoms, 24 k-points): 9 s on 4 vCPUs (Intel Xeon 6975P-C).", "Our DFT code, HSE06 single point with band energies (28 atoms, 24 k-points, bands at 1 k-point): 1.7 min on 16 vCPUs (AMD EPYC).", "Our DFT code, r²SCAN single point with band energies (28 atoms, 48 k-points, bands at 4 k-points): 30 s on 4 vCPUs (AMD EPYC).", "Our DFT code, r²SCAN DFPT Γ-point phonons, permittivity and Born charges with their ground state (28 atoms, 24 k-points, further k-points of its own for the field's response): 82 s on 16 vCPUs (AMD EPYC).", "pydefect, finite-size charge corrections, 28 runs: 2 to 4 s each on 4 vCPUs (AMD EPYC), summing to 78 s.", "Its runs, timed or not, include those on the perfect crystal, and any on an element, but not those behind its hull of competing phases."]}}